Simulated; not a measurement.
{"formula": "Cs2SrPbF6", "space_group": "Fm-3m", "property": "band gap", "method": {"name": "HSE06, without phonons or spin–orbit coupling, but for the values that name the coupling", "program": "dft", "known_error": "In our tests on ten halides of Tl or Pb, HSE06 without spin–orbit coupling missed the measured gap by 0.3 eV on average, either way."}, "notes": ["HSE06's band edges were sought on its k-mesh, at points where the ground state's bands lie at or near their edges, and where its own levels pointed to a narrower gap. So a place that symmetry doesn't fix is usually taken from those bands, and is only rough.", "The change that spin–orbit coupling makes to the gap is from HSE06 made self-consistent with it.", "In our tests on five halides of Tl or Pb, HSE06's gap with the coupling was 0.4 to 1.0 eV narrower than the measured one.", "Coordinates of k are in the reciprocal axes of the conventional cell."], "structure": {"cell": {"a": 9.601}, "sites": [["Cs", "8c", 0.25, 0.25, 0.25], ["Sr", "4a", 0, 0, 0], ["Pb", "4b", 0.5, 0.5, 0.5], ["F", "24e", 0.2477, 0, 0]], "relaxed_in": "r²SCAN", "starting_structure": "a calculated one from the Alexandria database"}, "values": {"band_gap_eV": 6.15, "gap_type": "indirect", "valence_top_at": "L", "conduction_bottom_at": "near k = (0.44, 0, 0)", "least_direct_gap_eV": 6.42, "least_direct_gap_at": "L", "band_gap_with_spin_orbit_eV": 5.67, "least_direct_gap_with_spin_orbit_eV": 5.74}, "ground_state": {"method": "r²SCAN", "program": "dft", "energy_above_hull_meV_per_atom": 18, "band_gap_eV": 5.32, "band_gap_with_spin_orbit_eV": 4.8, "magnetic_order": "none"}, "run_times": {"this_property": ["HSE06 single point with band energies, 2 runs (10 atoms): 6 s (3×3×3 k-mesh, bands at 4 k-points) and 13 s (16 k-points, bands at 3 k-points) on 16 vCPUs.", "HSE06+SOC single point with band energies (10 atoms, 16 k-points, bands at 3 k-points): 29 s on 16 vCPUs (AMD EPYC).", "Together these used 13 vCPU-minutes."]}}